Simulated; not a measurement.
{"formula": "C12H16N2O4", "space_group": "P-1", "property": "orbital make-up of the electronic states", "method": {"name": "r²SCAN+rVV10, with Löwdin's projections of the states", "program": "our DFT code", "known_error": "In our tests on 61 crystals, our DFT code and VASP agreed within 0.05 eV on a centre and 1 point on a share nine times in ten, but another choice of orbitals often changes a share by 10 to 60% of itself, and typically moves a centre by 0.1 eV, or by 0.3 for an early metal's d and 0.7 for a metal's p."}, "notes": ["Our DFT code projects the states on free atoms' orbitals, made orthogonal by Löwdin's method, and our own script averages over energy, so counts and shares are approximate.", "A shell's centre is the mean energy of the middle 80% of its filled states, over all its element's atoms, and its marks are the means around their 10% and 90% points. Its count includes its share of the bonds, so a formally empty shell has one too.", "Energies are from the valence-band top, and states are counted down to −12 eV. A shell may have gaps between its marks, so its centre is a mean and needn't be a level. Weight in a distant band can pull a mark far out, and the centre too.", "The shares of the highest filled and the lowest empty state are means over any states that are degenerate with them. Those within 0.3 eV can differ, since a flatter band nearby can outweigh that state.", "The rest of the states lies in shells that aren't named, such as most elements' outer s, or in no orbital, as between the atoms."], "caution": "Some of these results are doubtful; see the notes after them.", "structure": {"cell": {"a": 4.344, "b": 11.939, "c": 12.77, "alpha": 62.64, "beta": 79.52, "gamma": 83.4}, "sites": [["C", "2i", 0.0382, 0.2869, 0.1244], ["C", "2i", 0.0595, 0.5619, 0.6031], ["C", "2i", 0.1421, 0.5414, 0.2991], ["C", "2i", 0.1485, 0.8258, 0.8503], ["C", "2i", 0.189, 1.0002, 0.3399], ["C", "2i", 0.1998, 0.9853, 0.2349], ["C", "2i", 0.1833, 0.6075, 0.8686], ["C", "2i", 0.2838, 0.2602, 0.4779], ["C", "2i", 0.3497, 0.9196, 0.4302], ["C", "2i", 0.3888, 0.88, 0.2307], ["C", "2i", 0.4436, 0.1996, 0.677], ["C", "2i", 0.46, 0.1814, 0.5768], ["H", "2i", 0.0028, 0.6051, 0.23], ["H", "2i", 0.0533, 0.0506, 0.0763], ["H", "2i", 0.0558, 0.0793, 0.3467], ["H", "2i", 0.0546, 0.5291, 0.8784], ["H", "2i", 0.1806, 0.3182, 0.0366], ["H", "2i", 0.1506, 0.6188, 0.6364], ["H", "2i", 0.1987, 0.2587, 0.1896], ["H", "2i", 0.2336, 0.5965, 0.3344], ["H", "2i", 0.2525, 0.524, 0.5597], ["H", "2i", 0.2999, 0.8551, 0.7642], ["H", "2i", 0.3376, 0.5025, 0.2576], ["H", "2i", 0.3006, 0.7993, 0.9179], ["H", "2i", 0.2997, 0.2754, 0.6863], ["H", "2i", 0.3365, 0.6426, 0.7829], ["H", "2i", 0.333, 0.5706, 0.9384], ["H", "2i", 0.3353, 0.933, 0.5091], ["O", "2i", 0.1174, 0.3556, 0.4921], ["O", "2i", 0.2468, 0.913, 0.0536], ["O", "2i", 0.2873, 0.2409, 0.3919], ["O", "2i", 0.3991, 0.2326, 0.8725], ["N", "2i", 0.0417, 0.0665, 0.1481], ["N", "2i", 0.4152, 0.8516, 0.1323]], "relaxed_in": "r²SCAN+rVV10", "starting_structure": "a measured one from the Crystallography Open Database"}, "values": {"filled_shells": {"C 2p": {"electrons_per_atom": 2.8, "centre_eV": -5.18, "lower_mark_eV": -9.2, "upper_mark_eV": -2.1}, "H 1s": {"electrons_per_atom": 0.7, "centre_eV": -5.47, "lower_mark_eV": -10.2, "upper_mark_eV": -2.8}, "O 2p": {"electrons_per_atom": 4.4, "centre_eV": -4.09, "lower_mark_eV": -8.7, "upper_mark_eV": -1.6}, "N 2p": {"electrons_per_atom": 2.7, "centre_eV": -6.61, "lower_mark_eV": -9.6, "upper_mark_eV": -1.0}}, "shares_within_0.3_eV_of_the_valence_band_top_percent": {"C 2p": 53, "N 2p": 32, "O 2p": 12, "H 1s": 2, "the rest": 1}, "shares_within_0.3_eV_of_the_conduction_band_bottom_percent": {"O 2p": 38, "C 2p": 30, "N 2p": 29, "H 1s": 1, "the rest": 3}, "shares_of_the_highest_filled_state_percent": {"C 2p": 53, "N 2p": 31, "O 2p": 13, "H 1s": 2, "the rest": 1}, "shares_of_the_lowest_empty_state_percent": {"O 2p": 38, "N 2p": 30, "C 2p": 28, "H 1s": 1, "the rest": 3}}, "ground_state": {"method": "r²SCAN+rVV10", "program": "our DFT code", "energy_above_hull_meV_per_atom": 249, "magnetic_order": "none"}, "notes_on_the_results": {"notes": ["What a shell has below the lowest energy that is counted, as in the 2s bands of N, O and F, is left out, so its count can be short. That limit may run through a band here, so the marks and centres of H 1s may depend on it.", "The remaining notes are on the crystal's structure and ground state.", "Its volume ends 5% smaller than in the measured structure from which it began. The calculation leaves out thermal and zero-point expansion.", "In our tests on crystals of molecules, so narrow a gap in r²SCAN+rVV10 was typically 25 to 40% narrower than HSE06's, which may itself be too narrow."]}, "run_times": {"this_property": ["Our DFT code, r²SCAN+rVV10 single point with density of states (68 atoms, 54 k-points, 390-point k-mesh for the density of states): 2.3 min on 16 vCPUs (AMD EPYC)."]}}